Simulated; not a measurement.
{"material": "amorphous SiO₂/largely crystalline HfO₂ with an oxide layer of 75% Ce and 25% Lu", "family": "dipole layers between amorphous silica and largely crystalline hafnia", "design": {"dopant": "Lu", "codopant": "Ce", "share": 75}, "added_cations_1e14_per_cm2": {"Ce": 5.44, "Lu": 1.81}, "method": "Learned potentials made this structure. NEP89 quenched the two films, and PET-MAD relaxed them, and then, with every mass set to 25 u, melted the middle of the stack at 5000 K, held it at 3200 K for 4.5 ps, cooled it to 1400 K in 9 ps and then to 100 K, and relaxed it. r²SCAN at 500 eV (PAW, Γ point, dipole correction) then relaxed it for up to 12 steps, towards 0.12 eV/Å. Atoms tagged 0 stayed where the potentials put them, and those tagged 2 moved as one body. The undoped stacks' and crystalline oxides' values were calculated beforehand in the DFT code, with the same PAW files. A threshold shift is the vacuum step of a blank, which is the same stack with a layer of HfO₂, less this stack's.", "check_against_measurements": "This method missed its check: for six elements, differences between mean shifts were 0.32 V off, where 0.25 was allowed and predicting no change gives 0.44. That supports a large change's direction, and not its size. The other quantities are unchecked. No measured shift was compared for Ce. No measured shift was compared for Lu.", "limits": "There is no silicon channel, gate metal or fixed charge, and the layer was put at the interface by hand. The potentials have no explicit long-range electrostatics. PET-MAD's energies favour large dipoles more than r²SCAN's do, so it probably exaggerates differences between layers. The slab's free faces can set its gap. The melt's height is fixed by an assumed volume for each oxide, which the added thickness mostly repeats.", "note": "This is one small glass. Its step scatters from glass to glass by 0.6 to 1.2 V, depending on the layer, so only the mean of many is a prediction. A state's shares are as the DFT code divides it among the atoms, and another division would give other shares.", "zero_of_the_shifts": "The blank only adds HfO₂ to HfO₂, which should shift nothing, yet its vacuum step lies 0.26 ± 0.05 V from that of the stack with no layer, for an unknown cause. So the zero of these shifts is unsure by about that much, and those from the blank were mostly more negative than the measured ones.", "threshold_shift_of_all_cells_V": {"mean": -0.427, "standard_error": 0.062, "cells": 127, "mean_from_the_stack_with_no_layer": -0.159}, "r2SCAN": {"vacuum_step_hafnia_less_silica_eV": -1.038, "slab_gap_eV": 1.549, "highest_filled_state_shares": {"O": 0.95, "Si": 0.0, "Hf": 0.05, "Ce": 0.0, "Lu": 0.0}, "lowest_empty_state_shares": {"O": 0.04, "Si": 0.0, "Hf": 0.0, "Ce": 0.96, "Lu": 0.0}, "threshold_shift_V": 0.069, "largest_force_left_eV_per_angstrom": 0.099, "dopants": {"Ce": {"effective_coordination_number": 4.74, "oxygen_bond_angstrom": 2.211, "share_of_its_oxygens_on_Si": 0.26, "share_of_its_oxygens_on_Hf": 0.52}, "Lu": {"effective_coordination_number": 4.9, "oxygen_bond_angstrom": 2.176, "share_of_its_oxygens_on_Si": 0.55, "share_of_its_oxygens_on_Hf": 0.55}}, "Si_O_Si_bridges": 41, "oxygens_on_one_Si": 14, "O_O_bonds": 0}, "structure_from_the_learned_potentials": {"cell_angstrom": [10.5, 10.5, 30.0], "elements": "O O O Si O O Si O O Si Si Si O O Si Si O Si O Si O Si Si Si O O Si O Si O O O Si Si O O Si O O Si O O Si O O O O O O O O O O Si O Si Si O O Si O O O O O O O O Si O O O O Hf Hf O O O O O O O O Hf Hf O O Hf O O O Hf O O O O Hf Hf O O O O Hf O Hf O O O Hf O Hf Hf O O O O O Hf Hf Hf O O O Hf Hf O O Hf O Hf O O O Hf O Hf O O O O Hf O Hf O O Ce Ce O O O O O O Ce Ce O O O Lu Ce O Ce O Lu O O O", "tags": "01101111001111000100001000001101110101111011110100001100111001111000101021211221222121121211111111222211122221221211122112212211122222112112221111111111111111111111111", "positions_angstrom": [[9.99, 1.163, 5.656], [7.341, 2.095, 12.34], [5.842, 9.383, 14.287], [6.334, 0.602, 7.446], [10.382, 8.589, 9.617], [6.59, 6.726, 12.707], [6.197, 7.229, 11.239], [2.408, 8.918, 10.369], [8.33, 4.993, 8.149], [7.31, 4.896, 9.413], [10.451, 1.791, 9.607], [5.996, 9.402, 9.582], [3.885, 4.793, 13.476], [0.306, 3.107, 10.483], [10.016, 8.405, 8.037], [2.273, 7.023, 7.266], [2.165, 5.665, 6.368], [10.042, 9.633, 13.245], [5.89, 4.426, 8.732], [10.462, 2.546, 6.445], [2.137, 4.033, 8.437], [7.879, 7.685, 6.223], [3.621, 3.966, 12.086], [8.198, 4.75, 6.532], [9.816, 9.944, 7.536], [5.176, 10.099, 6.894], [4.969, 8.501, 7.116], [7.59, 0.715, 6.428], [6.102, 3.04, 12.847], [6.894, 8.614, 10.669], [8.616, 7.689, 7.66], [5.167, 3.566, 11.625], [9.987, 4.466, 10.898], [0.922, 9.565, 10.413], [2.608, 6.528, 8.791], [8.394, 4.23, 10.449], [9.007, 10.452, 6.211], [9.822, 4.948, 12.447], [2.924, 4.819, 10.884], [8.77, 1.38, 11.988], [3.653, 9.542, 12.64], [3.49, 7.952, 6.672], [6.643, 8.616, 15.571], [9.658, 8.142, 13.622], [9.073, 1.273, 10.38], [3.338, 9.892, 15.025], [8.546, 9.016, 5.459], [8.679, 10.427, 12.738], [6.987, 0.029, 8.811], [0.841, 7.789, 7.315], [8.214, 6.169, 5.689], [1.482, 3.083, 6.085], [4.591, 7.57, 11.242], [4.238, 8.977, 14.063], [6.249, 7.796, 6.378], [5.566, 3.624, 7.333], [2.026, 5.206, 9.586], [0.571, 9.71, 11.977], [0.994, 0.555, 9.765], [2.477, 4.132, 6.853], [10.492, 2.224, 8.028], [6.705, 4.238, 13.791], [7.323, 0.334, 18.739], [4.78, 10.119, 10.382], [6.767, 6.193, 10.165], [5.664, 2.043, 7.646], [4.088, 3.887, 6.705], [4.992, 8.235, 8.705], [3.822, 9.008, 11.113], [6.736, 4.058, 6.285], [0.472, 5.515, 10.069], [9.41, 3.754, 6.102], [3.535, 0.304, 22.527], [8.604, 0.164, 20.301], [2.123, 5.56, 23.012], [2.313, 0.289, 18.989], [2.336, 9.076, 20.91], [8.743, 2.062, 24.492], [8.745, 9.058, 24.493], [2.355, 5.496, 20.815], [1.008, 0.311, 22.727], [6.259, 3.812, 22.727], [0.686, 9.061, 24.539], [5.748, 5.583, 18.353], [10.039, 0.31, 24.119], [4.803, 0.223, 18.641], [3.045, 1.633, 16.296], [2.124, 9.06, 23.012], [4.862, 9.005, 20.512], [8.744, 5.562, 24.494], [0.054, 1.605, 17.586], [3.668, 3.764, 20.327], [7.732, 2.046, 20.695], [1.703, 5.212, 16.939], [7.628, 5.643, 20.982], [4.652, 3.698, 18.433], [3.621, 7.286, 20.317], [8.495, 3.975, 20.284], [8.787, 7.305, 22.534], [3.494, 9.058, 24.485], [8.787, 0.306, 22.536], [0.685, 2.061, 24.54], [0.91, 9.06, 19.321], [9.289, 5.552, 19.082], [5.364, 5.804, 14.435], [6.26, 0.313, 22.726], [3.534, 3.808, 22.529], [1.006, 3.81, 22.724], [4.787, 7.31, 24.114], [7.123, 3.896, 18.79], [7.375, 9.061, 23.02], [2.122, 2.061, 23.011], [7.56, 8.997, 20.813], [5.933, 2.061, 24.54], [7.178, 7.19, 18.693], [5.677, 9.057, 16.806], [0.06, 0.405, 20.259], [4.786, 0.309, 24.112], [10.039, 3.81, 24.118], [0.993, 1.95, 19.323], [2.393, 2.042, 20.925], [1.008, 7.31, 22.726], [6.26, 7.312, 22.728], [6.127, 2.061, 18.783], [4.787, 3.81, 24.113], [5.934, 5.56, 24.541], [9.367, 9.175, 18.88], [6.087, 8.965, 18.865], [9.28, 5.197, 15.182], [7.374, 2.062, 23.018], [3.492, 2.058, 24.482], [3.494, 5.562, 24.484], [0.687, 5.559, 24.538], [10.039, 7.31, 24.118], [4.717, 7.382, 18.559], [8.632, 7.245, 20.169], [3.536, 7.306, 22.527], [4.899, 2.067, 20.452], [1.54, 3.09, 14.839], [8.784, 3.809, 22.536], [7.374, 5.561, 23.021], [5.933, 9.063, 24.54], [3.732, 0.288, 20.438], [5.983, 1.924, 16.78], [4.826, 5.504, 20.21], [2.379, 1.327, 14.017], [9.886, 3.483, 14.476], [5.227, 2.036, 13.813], [9.95, 2.151, 12.778], [1.136, 9.397, 17.271], [0.326, 10.449, 14.446], [6.951, 7.077, 15.235], [8.694, 1.76, 15.475], [0.916, 5.568, 18.979], [3.075, 3.786, 16.593], [0.096, 7.396, 20.239], [2.789, 2.597, 12.388], [4.184, 7.418, 14.336], [3.306, 10.197, 17.118], [6.762, 1.114, 15.119], [2.19, 7.442, 18.879], [9.873, 10.43, 16.586], [10.363, 3.425, 20.01], [8.583, 6.422, 13.622], [2.23, 3.55, 18.83], [5.064, 5.313, 16.381], [7.96, 9.558, 15.728]]}, "structure_after_r2SCAN": {"cell_angstrom": [10.5, 10.5, 30.0], "elements": "O O O Si O O Si O O Si Si Si O O Si Si O Si O Si O Si Si Si O O Si O Si O O O Si Si O O Si O O Si O O Si O O O O O O O O O O Si O Si Si O O Si O O O O O O O O Si O O O O Hf Hf O O O O O O O O Hf Hf O O Hf O O O Hf O O O O Hf Hf O O O O Hf O Hf O O O Hf O Hf Hf O O O O O Hf Hf Hf O O O Hf Hf O O Hf O Hf O O O Hf O Hf O O O O Hf O Hf O O Ce Ce O O O O O O Ce Ce O O O Lu Ce O Ce O Lu O O O", "tags": "01101111001111000100001000001101110101111011110100001100111001111000101021211221222121121211111111222211122221221211122112212211122222112112221111111111111111111111111", "positions_angstrom": [[9.99, 1.163, 5.656], [6.942, 1.832, 12.048], [5.628, 9.292, 14.146], [6.334, 0.602, 7.446], [10.336, 8.582, 9.619], [6.583, 6.568, 12.604], [6.18, 7.205, 11.182], [2.381, 8.93, 10.218], [8.33, 4.993, 8.149], [7.31, 4.896, 9.413], [10.403, 1.826, 9.604], [5.998, 9.409, 9.58], [3.718, 4.617, 13.465], [0.256, 3.125, 10.505], [10.016, 8.405, 8.037], [2.273, 7.023, 7.266], [2.165, 5.665, 6.368], [9.988, 9.708, 13.147], [5.89, 4.426, 8.732], [10.462, 2.546, 6.445], [2.137, 4.033, 8.437], [7.879, 7.685, 6.223], [3.383, 3.913, 12.024], [8.198, 4.75, 6.532], [9.816, 9.944, 7.536], [5.176, 10.099, 6.894], [4.969, 8.501, 7.116], [7.59, 0.715, 6.428], [5.773, 2.813, 12.643], [6.867, 8.632, 10.704], [8.616, 7.689, 7.66], [4.885, 3.477, 11.471], [9.944, 4.504, 10.889], [0.896, 9.561, 10.367], [2.608, 6.528, 8.791], [8.34, 4.233, 10.486], [9.007, 10.452, 6.211], [9.86, 5.106, 12.393], [2.723, 4.895, 10.923], [8.514, 1.428, 11.837], [3.525, 9.477, 12.512], [3.49, 7.952, 6.672], [6.431, 8.547, 15.425], [9.571, 8.283, 13.726], [8.971, 1.335, 10.27], [3.054, 9.557, 14.873], [8.546, 9.016, 5.459], [8.642, 10.466, 12.576], [6.987, 0.029, 8.811], [0.841, 7.789, 7.315], [8.214, 6.169, 5.689], [1.482, 3.083, 6.085], [4.574, 7.552, 11.175], [4.059, 8.782, 13.899], [6.249, 7.796, 6.378], [5.566, 3.624, 7.333], [1.937, 5.228, 9.547], [0.579, 9.633, 11.945], [0.926, 0.576, 9.798], [2.477, 4.132, 6.853], [10.492, 2.224, 8.028], [6.415, 3.906, 13.673], [7.169, 0.153, 18.504], [4.757, 10.124, 10.342], [6.789, 6.258, 10.051], [5.664, 2.043, 7.646], [4.088, 3.887, 6.705], [4.992, 8.235, 8.705], [3.784, 8.976, 10.987], [6.736, 4.058, 6.285], [0.359, 5.516, 9.93], [9.41, 3.754, 6.102], [3.328, 0.094, 22.292], [8.423, -0.031, 20.074], [1.916, 5.351, 22.777], [2.148, 0.094, 18.752], [2.128, 8.88, 20.671], [8.536, 1.852, 24.256], [8.538, 8.848, 24.258], [2.148, 5.3, 20.574], [0.8, 0.101, 22.492], [6.052, 3.602, 22.492], [0.478, 8.852, 24.304], [5.623, 5.393, 18.195], [9.832, 0.1, 23.884], [4.66, 0.056, 18.469], [3.078, 1.406, 16.034], [1.916, 8.851, 22.777], [4.66, 8.818, 20.317], [8.537, 5.352, 24.259], [0.029, 1.496, 17.273], [3.49, 3.576, 20.114], [7.53, 1.844, 20.46], [1.429, 4.934, 16.671], [7.412, 5.435, 20.738], [4.502, 3.517, 18.237], [3.418, 7.091, 20.101], [8.325, 3.77, 20.075], [8.58, 7.095, 22.299], [3.286, 8.849, 24.25], [8.58, 0.096, 22.301], [0.478, 1.852, 24.305], [0.73, 8.866, 19.076], [9.111, 5.35, 18.889], [5.305, 5.627, 14.29], [6.052, 0.103, 22.491], [3.327, 3.598, 22.294], [0.799, 3.601, 22.489], [4.58, 7.101, 23.879], [6.975, 3.692, 18.572], [7.168, 8.852, 22.784], [1.914, 1.852, 22.776], [7.36, 8.796, 20.556], [5.726, 1.851, 24.305], [7.026, 7.012, 18.457], [5.416, 8.879, 16.649], [-0.13, 0.236, 19.977], [4.579, 0.1, 23.877], [9.832, 3.6, 23.883], [0.842, 1.77, 19.077], [2.2, 1.844, 20.686], [0.801, 7.1, 22.491], [6.053, 7.102, 22.494], [5.961, 1.865, 18.603], [4.58, 3.601, 23.878], [5.726, 5.35, 24.306], [9.199, 9.002, 18.63], [5.907, 8.769, 18.698], [9.054, 5.104, 15.078], [7.166, 1.852, 22.784], [3.285, 1.849, 24.247], [3.287, 5.352, 24.248], [0.48, 5.35, 24.303], [9.832, 7.1, 23.883], [4.564, 7.178, 18.394], [8.45, 7.034, 19.955], [3.329, 7.097, 22.292], [4.716, 1.887, 20.258], [1.524, 2.913, 14.709], [8.577, 3.599, 22.301], [7.167, 5.352, 22.786], [5.726, 8.853, 24.305], [3.542, 0.104, 20.226], [5.843, 1.798, 16.578], [4.636, 5.307, 20.022], [2.458, 1.156, 13.837], [9.895, 3.406, 14.541], [4.873, 1.789, 13.586], [9.424, 2.422, 12.697], [0.954, 9.222, 17.035], [0.245, 10.618, 14.289], [6.812, 7.02, 15.104], [8.567, 1.68, 15.37], [0.733, 5.362, 18.736], [2.965, 3.612, 16.385], [-0.092, 7.214, 19.994], [2.539, 2.538, 12.233], [4.092, 7.212, 14.067], [3.188, 9.979, 16.926], [6.652, 1.091, 14.904], [2.012, 7.238, 18.63], [9.735, 10.282, 16.375], [10.184, 3.218, 19.752], [8.594, 6.465, 13.566], [2.086, 3.37, 18.584], [4.943, 5.156, 16.22], [7.691, 9.558, 15.607]]}, "run_times": ["melt and quench of 2 cells with the learned potential PET-MAD, 64 runs (167 atoms): 2,022 to 11,481 s each on 4 vCPUs (AMD EPYC, Intel Xeon).", "r²SCAN relaxation, 128 runs (167 atoms): 419 to 11,751 s each on 16 vCPUs (AMD EPYC, Intel Xeon).", "HSE06 single point, 4 runs (167 atoms): 603 to 1,278 s each on 16 vCPUs (AMD EPYC, Intel Xeon)."]}